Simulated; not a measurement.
{"formula": "K2DyTmS4", "space_group": "P2/m", "property": "refractive index and optical absorption", "method": {"name": "r²SCAN+rVV10 by independent particles, moved to HSE06's gap, without excitons, local fields, phonons or spin–orbit coupling", "program": "our DFT code", "known_error": "We have no test with 4f electrons held in the core, and in our tests on 54 other crystals with direct gaps over 1.2 eV, it missed the refractive index measured below the gap by 3% on average."}, "notes": ["The 4f electrons of Dy and Tm are held in the core, so every transition from or to them is missing, and the real crystal can absorb light below these onsets.", "The onsets share the error of HSE06's gap. In our tests on six semiconductors with 4f electrons in the core, HSE06's gap was narrower than the measured one, mostly an edge of absorption, by 0.35 eV on average and by up to 0.6.", "The remaining notes are on the crystal's structure and ground state.", "Dy and Tm are calculated as trivalent, with their 4f electrons held in the core, so those moments and levels are left out. Their PAW files are pslibrary's, regenerated with an added f projector that was set by agreement with VASP.", "Tm's empty 4f level may really lie below the conduction band, and narrow the gap.", "The gap in r²SCAN+rVV10 is usually too narrow, unless a real 4f level lies inside it."], "values": {"refractive_index_at_long_wavelengths": 2.16, "electronic_permittivity": 4.66, "refractive_index_at_589_nm": 2.25, "refractive_index_at_589_nm_by_polarisation": {"perpendicular to the ab plane": 2.17, "along b": 2.3, "along a": 2.3}, "birefringence_at_long_wavelengths": 0.1, "birefringence_at_589_nm": 0.126, "abbe_number": 16, "onset_of_direct_absorption_at_1_per_μm_eV": 3.95, "onset_above_band_gap_eV": 0.72, "onset_of_direct_absorption_at_10_per_μm_eV": 4.04, "direct_absorption_at_589_nm_per_μm": 0, "efficiency_of_an_ideal_solar_cell_0.5_μm_thick_by_direct_absorption_percent": 0.1}, "structure": {"cell": {"a": 6.906, "b": 3.987, "c": 7.618, "beta": 107.59}, "sites": [["K", "1a", 0, 0, 0], ["K", "1e", 0.5, 0.5, 0], ["Dy", "1f", 0, 0.5, 0.5], ["Tm", "1g", 0.5, 0, 0.5], ["S", "2m", 0.2376, 0, 0.7035], ["S", "2n", 0.269, 0.5, 0.2979]], "relaxed_in": "r²SCAN+rVV10", "starting_structure": "a calculated one from the Alexandria database"}, "ground_state": {"method": "r²SCAN+rVV10", "program": "our DFT code", "energy_above_hull_meV_per_atom": 1, "magnetic_order_without_4f_moments": "none"}, "notes_on_the_results": {"notes": ["Every transition is moved up by 0.59 eV, which makes the least direct gap 3.24 eV, as in HSE06. That is also its band gap, to within 0.02 eV.", "The transition across r²SCAN+rVV10's least direct gap, at Γ, is weak: its Kane energy 2|p|²/m is 0.01 eV, as a mean over polarisations. That is summed over the 2 transitions within about 0.03 eV of the lowest. The first transition at that point whose mean Kane energy is 1 eV or more lies 0.77 eV higher.", "Direct absorption that is under 1 per μm, but can still matter in a thick piece, begins at the least direct gap of 3.24 eV.", "The polarisations' onsets lie close together: their spread, from where one reaches 1 per μm to where all do, is 0.05 eV.", "Up to 10 eV, the mean ε₂, smoothed by 0.1 eV, has peaks of 7.3 at 4.7 eV, 7.8 at 7.4 eV and 7.3 at 8.4 eV."]}, "run_times": {"this_property": ["Our DFT code, HSE06 single point with band energies (8 atoms, 50 k-points, bands at 4 k-points): 67 s on 16 vCPUs (Intel Xeon).", "Our DFT code, r²SCAN+rVV10 single point with independent-particle optics (8 atoms, 96 k-points, 48-point k-mesh for the optics, 79 bands, k·p interpolation between the k-points): 44 s on 4 vCPUs (AMD EPYC).", "Our DFT code, r²SCAN+rVV10 single point with independent-particle optics (8 atoms, 96 k-points, 1 k-point for the optics, 27 empty bands): 18 s on 4 vCPUs (AMD EPYC).", "Together these used 22 vCPU-minutes."]}}